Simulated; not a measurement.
{"property": "core-level binding energies and their shifts (XPS)", "surface": "bare monoclinic HfO₂(001)", "species": "AcOH (acetic acid), adsorbed whole. 2 of its O are each bonded to 1 Hf of the surface; 1 of its C is bonded to 1 O of the surface. It donates 1 hydrogen bond. Within the slab 1 Hf–O bond opened and 1 Hf–O bond formed.", "structure_from": "r²SCAN+rVV10 in our DFT code relaxed it, after a search with a learned potential. It's the lowest structure found in which the adsorbate stays whole, but the search also met a lower product of a reaction. In that functional it lies at -2.92 eV from the clean slab and the free adsorbate.", "series": ["Core levels after adsorption of AcOH on bare HfO₂, changing its form and face", "Core levels after adsorption of AcOH on monoclinic HfO₂(001), changing how the surface is ended"], "slab": "The slab was cut from the bulk crystal, with 4 trilayers, of which the lowest is held. Its back is bare and relaxed. Here its cell has 66 O, 32 Hf, 2 C and 4 H in all, on 1.06 nm², which makes 0.95 of the added species per nm². The clean face is metastable, as a rearranged form of a slab of 96 atoms lies about 0.4 eV lower in r²SCAN+rVV10.", "definition": "A binding energy is the energy that takes one electron out of that atom's core shell, with the other electrons relaxed and the nuclei held, as in the main line of an X-ray photoelectron spectrum (XPS). It counts from the clean face's vacuum level, with the substrate's own lines held where they are on the clean face, as spectra are aligned in practice. A measured spectrum counts from the sample's Fermi level, and so lies several eV lower, so it's the distances between the lines here, the substrate's included, that compare with one. A shift is this line less the other, so that a positive one is a higher binding energy. Its initial-state part is the change in the depth of the shell's Kohn–Sham level without a hole, and its final-state part is the rest, which is negative where the hole is better screened. Satellites, multiplets and vibrations are left out.", "method": "Plane-wave PAW DFT in VASP 6.6.1, in r²SCAN, HSE06 and PBEsol, all on that one structure, with a cutoff of 450 eV, real-space projectors, Gaussian smearing of 0.05 eV, the Γ point, and the Coulomb kernel cut off across the vacuum. The PAW files are O, Hf_sv_GW, C and H. Each energy is the difference of two self-consistent total energies, with and without the hole (ΔSCF). The hole is spherical and has no spin, and the rest of the core is frozen. The runs have no spin. The electron leaves the slab. Our own classical correction turns the thin slab, with a hole in every cell, into a thick solid with one hole. It treats the hole as a charge in a layered dielectric (after Komsa and Pasquarello, Phys. Rev. Lett. 110, 095505, 2013), whose permittivity is the slab's own answer to a field in r²SCAN. With a hole the bands' fillings are held, with few or no empty bands, so VASP's warnings of too few bands and of their order are expected. The energy is minimised until a step gains under 3 meV, or for at most 16 steps (twice, if those still gain over 30), in PBEsol from the ground state's orbitals, and then in each other functional from the last one's. That aims at the state which grows out of the ground state, though where the hole pulls an empty level down, electrons can drift into it. Charges are Bader's, from critic2, and count the hole's own. They're only a rough guide to a shift, since a hole makes its atom's basin swell, and the border between two atoms of one element moves easily. So a species' gain of Bader electrons overstates what the hole draws from the slab, most of all where its atom is bonded to the surface. A bond here is a distance within about 0.4 Å of the sum of two covalent radii.", "scale": "The calculation gives only differences, so each functional is made to match one measured line of each element, which no shift depends on: O 1s at 539.9 eV in H2O gas (as given by Ozaki et al., 2016); C 1s at 290.84 eV in CH4 gas (as given by Wang and Chong, 2025); Hf 4f7/2 at 14.2 eV from the Fermi level in hafnium (as given by the X-Ray Data Booklet), with HSE06 made to match r²SCAN on HfCl4 gas instead. ", "known_errors": "Our lab check was on OH, water and small molecules on oxides, half of them on TiO₂. r²SCAN missed 14 measured shifts between two lines of one element in one sample by 0.30 eV on average, or 11% of their mean size (HSE06 by 0.31 eV and PBEsol by 0.29 eV), and by 1.1 at most, and had the right sign in 14 of the 14 of 0.2 eV or more. It missed 4 distances between lines of unlike elements by 0.34 eV on average, or 0.16% (HSE06 by 0.26 eV and PBEsol by 0.53 eV), and by 0.5 at most. That met our own marks. It had no case like this one, with such a species on this sort of substrate, so these values' errors may be larger. A transition metal's own line in a compound is less sure: r²SCAN missed 6 measured shifts of Ti, Cr, Fe and Co between gases by 0.45 eV on average, or 18% (HSE06 by 0.30 eV). The scale of Hf is set in a metallic crystal, and carries over to other materials less well. On such scales r²SCAN's binding energies of gases were off from measurements by -0.1 to +0.1 eV for Sn, -1.2 to -0.3 eV for Ti, -1.1 to -0.3 eV for Cr, +0.3 to +0.4 eV for Fe and +0.2 to +0.9 eV for Co (at most 0.3%), and no other element was tested. A distance between such a line and another element's has that error too, and shifts between like compounds should be surer. On the molecules by which we chose the PAW files, r²SCAN's shifts differed on average from those of all-electron PySCF, whose whole core relaxes, by 0.03 eV for O (2%; 8 molecules; 0.05 eV in the final-state part alone), 0.05 eV for C (1%; 10 molecules; 0.03 eV in the final-state part alone) and 0.04 eV for Hf (2%; 3 molecules; 0.25 eV in the final-state part alone). In tests on a few insulators and semiconductors, a line moved by 0.03 eV on average and 0.16 at most with the holes twice as far apart, at the same coverage (21 holes, in PBEsol); by 0.03 eV on average and 0.10 at most with a thicker slab (9 holes, in PBEsol); by 0.01 eV on average and 0.08 at most with a finer k-mesh (15 holes, in PBEsol); by 0.03 eV on average and 0.13 at most with a cutoff of 600 eV and exact projectors (9 holes, in r²SCAN). Between our thin slabs of one compound, the distance of the substrate's own lines from each other varies by up to about 0.4 eV (0.7 in SrTiO₃). No shift of a surface species from a free molecule was checked against measurements, and such a one also has the error of the face's vacuum level. The lines are for this coverage, and include the field of the species in the other cells. In three PBEsol tests outside metals, a quarter of the coverage moved a line by 0.14 to 0.37 eV, or 14 to 27% of the species' change to the vacuum level. A line also depends on its structure: bonds 0.02 Å shorter moved one molecule's Hf 4f by 0.22 eV.", "substrate": {"about": "Its own lines are of a hole on one atom near the clean slab's middle, which is only 5 Å under its outermost atoms, moved by their initial-state shifts to the mean of that element's atoms there.", "binding_energy_eV": {"Hf 4f7/2": {"r²SCAN": 22.11, "HSE06": 22.1, "PBEsol": 21.76}, "O 1s": {"r²SCAN": 536.05, "HSE06": 536.04, "PBEsol": 536.18}}, "standard_deviation_of_those_atoms'_levels_in_r²SCAN_eV": {"Hf": 0.02, "O": 0.19}, "electronic_permittivity_in_the_slab's_middle_in_r²SCAN": 4.2, "change_of_the_vacuum_level_from_the_clean_face's_in_r²SCAN_eV": -0.29}, "lines": [{"line": "O 1s", "atom": "O1", "which_is": "O in AcOH, bonded to C, and to Hf of the surface", "atoms_like_it_with_itself": 1, "bond_lengths_ang": {"C": [1.35], "surface Hf": [1.98]}, "height_over_the_clean_face's_outermost_heavy_atom_ang": 0.5, "binding_energy_eV": {"r²SCAN": 537.28, "HSE06": 537.24, "PBEsol": 537.35}, "shifts": [{"from": "the substrate's own line", "eV": {"r²SCAN": 1.23, "HSE06": 1.2, "PBEsol": 1.17}, "initial-state_part_in_r²SCAN_eV": 0.36, "final-state_part_in_r²SCAN_eV": 0.87}, {"from": "free AcOH's O bonded to C", "eV": {"HSE06": -0.95}, "initial-state_part_in_r²SCAN_eV": 1.11, "final-state_part_in_r²SCAN_eV": -2.02}], "in_r²SCAN": {"bader_charge_without_and_with_the_hole_e": [-1.29, -0.73], "species'_gain_of_bader_electrons_with_the_hole": 0.33, "correction_for_the_hole's_images_already_included_eV": 3.08}}, {"line": "C 1s", "atom": "C2", "which_is": "C in AcOH, bonded to 2 O and C, and to O of the surface", "atoms_like_it_with_itself": 1, "bond_lengths_ang": {"O": [1.35, 1.49], "C": [1.5], "surface O": [1.41]}, "height_over_the_clean_face's_outermost_heavy_atom_ang": 0.9, "binding_energy_eV": {"r²SCAN": 295.17, "HSE06": 295.35, "PBEsol": 295.09}, "shifts": [{"from": "free AcOH's C bonded to 2 O and C", "eV": {"r²SCAN": -0.09, "HSE06": -0.13, "PBEsol": -0.08}, "initial-state_part_in_r²SCAN_eV": 1.96, "final-state_part_in_r²SCAN_eV": -2.05}], "in_r²SCAN": {"bader_charge_without_and_with_the_hole_e": [1.58, 0.45], "species'_gain_of_bader_electrons_with_the_hole": 0.72, "correction_for_the_hole's_images_already_included_eV": 3.17}}, {"line": "O 1s", "atom": "O3", "which_is": "O in AcOH, bonded to H and C, and to Hf of the surface", "atoms_like_it_with_itself": 1, "bond_lengths_ang": {"H": [0.98], "C": [1.49], "surface Hf": [2.27]}, "hydrogen_bonds": ["donated to O, 2.20 Å from the H"], "height_over_the_clean_face's_outermost_heavy_atom_ang": 0.7, "binding_energy_eV": {"r²SCAN": 538.7, "HSE06": 538.73, "PBEsol": 538.71}, "shifts": [{"from": "the substrate's own line", "eV": {"r²SCAN": 2.65, "HSE06": 2.68, "PBEsol": 2.53}, "initial-state_part_in_r²SCAN_eV": 1.49, "final-state_part_in_r²SCAN_eV": 1.16}, {"from": "free AcOH's O bonded to H and C", "eV": {"r²SCAN": -1.43, "HSE06": -1.42, "PBEsol": -1.43}, "initial-state_part_in_r²SCAN_eV": 0.63, "final-state_part_in_r²SCAN_eV": -2.06}], "in_r²SCAN": {"bader_charge_without_and_with_the_hole_e": [-1.22, null], "species'_gain_of_bader_electrons_with_the_hole": 0.28, "correction_for_the_hole's_images_already_included_eV": 3.1}}, {"line": "C 1s", "atom": "C4", "which_is": "C in AcOH, bonded to 3 H and C", "atoms_like_it_with_itself": 1, "bond_lengths_ang": {"H": [1.09, 1.09, 1.09], "C": [1.5]}, "height_over_the_clean_face's_outermost_heavy_atom_ang": 2.3, "binding_energy_eV": {"r²SCAN": 290.47, "HSE06": 290.48, "PBEsol": 290.46}, "shifts": [{"from": "free AcOH's C bonded to 3 H and C", "eV": {"r²SCAN": -1.11, "HSE06": -1.13, "PBEsol": -1.1}, "initial-state_part_in_r²SCAN_eV": 0.16, "final-state_part_in_r²SCAN_eV": -1.27}], "in_r²SCAN": {"bader_charge_without_and_with_the_hole_e": [0.04, -1.07], "species'_gain_of_bader_electrons_with_the_hole": 0.21, "correction_for_the_hole's_images_already_included_eV": 3.45}}, {"line": "Hf 4f7/2", "atom": "Hf5", "which_is": "surface Hf bonded to 6 O, and to O of the species", "atoms_like_it_with_itself": 1, "bond_lengths_ang": {"O": [2.0, 2.04, 2.12, 2.17, 2.17, 2.31], "species O": [2.27]}, "height_over_the_clean_face's_outermost_heavy_atom_ang": -1.2, "binding_energy_eV": {"r²SCAN": 22.23, "HSE06": 22.21, "PBEsol": 21.87}, "shifts": [{"from": "the substrate's own line", "eV": {"r²SCAN": 0.11, "HSE06": 0.11, "PBEsol": 0.12}, "initial-state_part_in_r²SCAN_eV": -0.06, "final-state_part_in_r²SCAN_eV": 0.17}], "in_r²SCAN": {"bader_charge_without_and_with_the_hole_e": [2.64, 2.79], "correction_for_the_hole's_images_already_included_eV": 2.88}}, {"line": "O 1s", "atom": "O6", "which_is": "surface O bonded to 2 Hf, and to C of the species", "atoms_like_it_with_itself": 1, "bond_lengths_ang": {"Hf": [2.12, 2.21], "species C": [1.41]}, "height_over_the_clean_face's_outermost_heavy_atom_ang": 0.0, "binding_energy_eV": {"r²SCAN": 537.35, "HSE06": 537.34, "PBEsol": 537.44}, "shifts": [{"from": "the substrate's own line", "eV": {"r²SCAN": 1.3, "HSE06": 1.3, "PBEsol": 1.25}, "initial-state_part_in_r²SCAN_eV": 0.63, "final-state_part_in_r²SCAN_eV": 0.67}], "in_r²SCAN": {"bader_charge_without_and_with_the_hole_e": [-1.26, -0.75], "correction_for_the_hole's_images_already_included_eV": 3.03}}, {"line": "Hf 4f7/2", "atom": "Hf7", "which_is": "surface Hf bonded to 4 O, and to O of the species", "atoms_like_it_with_itself": 1, "bond_lengths_ang": {"O": [1.92, 1.96, 2.05, 2.22], "species O": [1.98]}, "height_over_the_clean_face's_outermost_heavy_atom_ang": -0.8, "binding_energy_eV": {"r²SCAN": 21.94, "HSE06": 21.93, "PBEsol": 21.61}, "shifts": [{"from": "the substrate's own line", "eV": {"r²SCAN": -0.18, "HSE06": -0.17, "PBEsol": -0.14}, "initial-state_part_in_r²SCAN_eV": -0.46, "final-state_part_in_r²SCAN_eV": 0.28}], "in_r²SCAN": {"bader_charge_without_and_with_the_hole_e": [2.56, 2.71], "correction_for_the_hole's_images_already_included_eV": 2.91}}, {"line": "Hf 4f7/2", "atom": "Hf8", "which_is": "surface Hf bonded to 6 O", "atoms_like_it_with_itself": 1, "bond_lengths_ang": {"O": [2.03, 2.04, 2.11, 2.14, 2.2, 2.21]}, "height_over_the_clean_face's_outermost_heavy_atom_ang": -0.8, "binding_energy_eV": {"r²SCAN": 22.28, "HSE06": 22.28, "PBEsol": 21.94}, "shifts": [{"from": "the substrate's own line", "eV": {"r²SCAN": 0.17, "HSE06": 0.18, "PBEsol": 0.18}, "initial-state_part_in_r²SCAN_eV": 0.0, "final-state_part_in_r²SCAN_eV": 0.17}], "in_r²SCAN": {"bader_charge_without_and_with_the_hole_e": [2.65, 2.79], "correction_for_the_hole's_images_already_included_eV": 2.88}}], "agreement_of_the_functionals": {"shifts_whose_sign_they_agree_on": 9, "shifts_whose_sign_they_disagree_on": 0, "other_shifts_within_0.1_eV_of_zero_in_one_or_more": 1, "their_mean_span": "0.05 eV, or 5% of the shifts' mean size"}, "clean_face's_top_atoms'_binding_energies_in_r²SCAN_eV": ["O bonded to 2 Hf, 0.3 Å deep: 535.15", "Hf bonded to 5 O, 0.9 Å deep: 22.14", "Hf bonded to 6 O, 1.1 Å deep: 21.97", "O bonded to 3 Hf, 1.7 Å deep: 536.33", "O bonded to 4 Hf, 2.0 Å deep: 536.36", "O bonded to 4 Hf, 2.6 Å deep: 536.13"], "structure": {"about": "In Å, with z along the outward normal. The atoms with lines are numbered, and the rest of the species and the slab's nearest atoms follow.", "cell_ang": [[10.179, 0.0, 0.0], [0.0, 10.368, 0.0], [0.0, 0.0, 23.0]], "atoms": ["O1 0.00 0.00 0.00", "C2 1.06 -0.75 0.38", "O3 0.67 -2.17 0.17", "C4 1.48 -0.51 1.80", "Hf5 1.99 -2.44 -1.67", "O6 2.15 -0.68 -0.51", "Hf7 -1.26 0.76 -1.33", "Hf8 3.83 0.49 -1.35", "H 0.63 -0.65 2.47", "H 1.84 0.51 1.88", "H 2.27 -1.21 2.07", "H -0.31 -2.24 0.15", "O -2.47 1.95 -0.43", "O 0.11 1.90 -2.15", "O 3.03 -3.73 -0.55", "O 2.78 2.02 -0.50", "O 0.30 -3.45 -2.22", "O 5.16 1.83 -2.13", "O -1.88 -0.88 -2.40", "O 5.49 -0.70 -0.81", "O 3.36 -1.11 -2.68", "O 2.97 -3.67 -3.16", "O 2.83 1.44 -3.07", "O -2.17 -3.22 -0.50", "O -2.28 1.64 -3.10", "O 0.88 -1.26 -3.30", "Hf -1.07 -4.62 -1.43", "Hf -3.53 3.09 -1.66", "Hf 4.26 -4.84 -1.55", "Hf -0.71 2.68 -3.99", "Hf 4.31 2.63 -3.95", "Hf 4.44 -2.48 -4.03", "Hf 2.09 -0.01 -4.30", "Hf -0.63 -2.49 -3.95", "Hf 1.57 3.17 -1.58", "Hf -2.98 0.10 -4.33"]}, "run_times": ["the ground state of a slab in VASP, in PBEsol and then r²SCAN and then HSE06, with its answer to a field (104 atoms): 1,313 s on 16 vCPUs (AMD EPYC).", "a core hole of a slab in VASP, in PBEsol and then r²SCAN and then HSE06, 8 runs (104 atoms): 883 to 1,561 s each on 16 vCPUs (AMD EPYC, Intel Xeon)."]}